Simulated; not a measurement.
{"formula": "Y2Ni12As7", "space_group": "P-6", "property": "orbital make-up of the electronic states", "method": {"name": "r²SCAN, with Löwdin's projections of the states", "program": "our DFT code", "known_error": "In our tests on 61 crystals, our DFT code and VASP agreed within 0.05 eV on a centre and 1 point on a share nine times in ten, but another choice of orbitals often changes a share by 10 to 60% of itself, and typically moves a centre by 0.1 eV, or by 0.3 for an early metal's d and 0.7 for a metal's p."}, "notes": ["Our DFT code projects the states on free atoms' orbitals, made orthogonal by Löwdin's method, and our own script averages over energy, so counts and shares are approximate.", "A shell's centre is the mean energy of the middle 80% of its filled states, over all its element's atoms, and its marks are the means around their 10% and 90% points. Its count includes its share of the bonds, so a formally empty shell has one too.", "Energies are from the Fermi level, and states are counted down to −12 eV, or −17 for Y 4d, As 4s and As 4p. A shell may have gaps between its marks, so its centre is a mean and needn't be a level. Weight in a distant band can pull a mark far out, and the centre too.", "Densities of states are of both spins, and are converged to about 5%, except beside narrow peaks and in dips. Those at the Fermi level are averaged over about 0.1 eV, so beside a steep edge they take in its tail.", "The rest of the states lies in shells that aren't named, such as most elements' outer s, or in no orbital, as between the atoms. Most metals' empty p shells aren't projected on, so their neighbours' counts and shares take in part of that weight.", "The d shell of Y is wide enough to take in part of the neighbours' states, so its weight in the filled states and at the Fermi level can be too high."], "structure": {"cell": {"a": 9.289, "c": 3.81}, "sites": [["Y", "1a", 0, 0, 0], ["Y", "1d", "1/3", "2/3", 0.5], ["Ni", "3j", 0.1028, 0.3915, 0], ["Ni", "3j", 0.3878, 0.2053, 0], ["Ni", "3k", 0.0432, 0.7593, 0.5], ["Ni", "3k", 0.5528, 0.124, 0.5], ["As", "1e", "2/3", "1/3", 0], ["As", "3j", 0.0713, 0.6233, 0], ["As", "3k", 0.2612, 0.0356, 0.5]], "relaxed_in": "r²SCAN", "starting_structure": "a calculated one from the Materials Project"}, "values": {"filled_shells": {"Y 4d": {"electrons_per_atom": 2.4, "centre_eV": -3.26, "lower_mark_eV": null, "upper_mark_eV": -0.4}, "Ni 3d": {"electrons_per_atom": 8.9, "centre_eV": -2.12, "lower_mark_eV": -4.0, "upper_mark_eV": -0.8}, "As 4s": {"electrons_per_atom": 1.6, "centre_eV": -12.63, "lower_mark_eV": -13.5, "upper_mark_eV": -8.7}, "As 4p": {"electrons_per_atom": 3.9, "centre_eV": -5.03, "lower_mark_eV": -7.0, "upper_mark_eV": -2.0}}, "states_at_the_fermi_level_per_eV_per_atom": 0.51, "mean_states_per_eV_per_atom_in_ranges_from_the_fermi_level": {"−1.5 to 0 eV": 1.01, "−0.3 to 0 eV": 0.76, "0 to 0.3 eV": 0.4, "0 to 1.5 eV": 0.42}, "shares_at_the_fermi_level_percent": {"Ni 3d": 66, "As 4p": 19, "Y 4d": 9, "As 4s": 2, "the rest": 4}, "states_at_the_fermi_level_per_eV_per_atom_of_its_element": {"Y 4d": 0.49, "Ni 3d": 0.59, "As 4s": 0.024, "As 4p": 0.29}}, "ground_state": {"method": "r²SCAN", "program": "our DFT code", "energy_above_hull_meV_per_atom": 0, "magnetic_order": "none"}, "notes_on_the_results": {"notes": ["Part of Y 4d lies far down, among the s bands, which pull its lower mark down to −9.8 eV, so that isn't given as a value.", "Within 1.5 eV of the Fermi level the density of states, per eV and atom and averaged over about 0.1 eV, is highest (2.42) at the lower end of that range. Within 1.5 eV of the Fermi level it is lowest (0.29) at the upper end of that range."]}, "run_times": {"this_property": ["Our DFT code, r²SCAN single point with density of states (21 atoms, 225 k-points, 1,088-point k-mesh for the density of states): 1.8 min on 16 vCPUs (AMD EPYC)."]}}